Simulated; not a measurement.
{"formula": "C8H8Ag2N4O5S", "space_group": "P-1", "property": "band gap under pressure", "method": {"name": "r²SCAN+rVV10, from cells of slightly less and more volume with the shape and atoms relaxed, at 0 K", "program": "dft", "known_error": "In our tests of r²SCAN on nine mostly stiff crystals without moments, the gap's dE/d ln V was on average 1.0 eV from the measured one and its dE/dP 7 meV per GPa, though a soft crystal's error per GPa can be many times that."}, "notes": ["Its molecules, chains or layers are only weakly bound to one another, so the modulus, and any slope per GPa, is rough.", "The remaining notes are on the crystal's structure and ground state.", "r²SCAN+rVV10 puts Cu's and Ag's filled d levels too high, so such a compound's gap is typically 0.6 to 1.1 eV too narrow, and can close."], "caution": "Some of these results are doubtful; see the notes after them.", "values": {"gap_slope_with_pressure_meV_per_GPa": null, "gap_slope_with_log_volume_eV": null, "least_direct_gap_slope_with_log_volume_eV": 0.1, "hydrostatic_bulk_modulus_GPa": 29.3}, "structure": {"cell": {"a": 7.318, "b": 8.234, "c": 10.942, "alpha": 66.75, "beta": 89.49, "gamma": 68.16}, "sites": [["Ag", "2i", 0.1012, 0.1731, 0.4314], ["Ag", "2i", 0.2341, 0.3599, 0.6295], ["C", "2i", 0.0595, 0.7182, 0.8614], ["C", "2i", 0.1677, 0.6075, 0.9909], ["C", "2i", 0.2953, 0.4178, 0.0229], ["C", "2i", 0.3082, 0.3572, 0.9185], ["C", "2i", 0.412, 0.286, 0.1574], ["C", "2i", 0.4267, 0.7817, 0.6298], ["C", "2i", 0.456, 0.3528, 0.2464], ["C", "2i", 0.4843, 0.0848, 0.2035], ["O", "2i", 0.0743, 0.8309, 0.1901], ["O", "2i", 0.1091, 0.8652, 0.3981], ["O", "2i", 0.1424, 0.5567, 0.4022], ["O", "2i", 0.2677, 0.98, 0.9946], ["O", "2i", 0.3986, 0.6807, 0.3276], ["N", "2i", 0.0693, 0.648, 0.7695], ["N", "2i", 0.1969, 0.4676, 0.7976], ["N", "2i", 0.3505, 0.9705, 0.5964], ["N", "2i", 0.3979, 0.0373, 0.6791], ["H", "2i", 0.0402, 0.1316, 0.1712], ["H", "2i", 0.1454, 0.6695, 0.0637], ["H", "2i", 0.1618, 0.0524, 0.9165], ["H", "2i", 0.2041, 0.9214, 0.069], ["H", "2i", 0.3879, 0.739, 0.5551], ["H", "2i", 0.4131, 0.2155, 0.9327], ["H", "2i", 0.4075, 0.5043, 0.2236], ["H", "2i", 0.4461, 0.0193, 0.1447], ["S", "2i", 0.1844, 0.7326, 0.331]], "relaxed_in": "r²SCAN+rVV10", "starting_structure": "a measured one from the Crystallography Open Database"}, "ground_state": {"method": "r²SCAN+rVV10", "program": "dft", "energy_above_hull_meV_per_atom": 308, "band_gap_eV": 1.36, "magnetic_order": "none"}, "notes_on_the_results": {"notes": ["With 2% less and more volume (steps of 0.02 in ln V), and the shape and atoms relaxed, the pressure changes by +0.62 and −0.55 GPa, which is a bulk modulus of 29.3 GPa. Each 1% of volume changes a by 0.66%, b by 0.46% and c by −0.07%, and the angles too.", "The r²SCAN+rVV10 gap changes by −15 meV when squeezed and by −5 meV when stretched. Those make no single slope. The squeezed side alone gives a dE/d ln V of 0.77 eV and the stretched side −0.23, and neither counts as a result.", "The least direct gap changes by −6 meV when squeezed and by −2 meV when stretched, so its dE/d ln V is 0.10 eV and its dE/dP is −3.3 meV per GPa. The two sides differ, so that slope is rough.", "A slope of under 1 eV in the volume is within the method's error, so even its sign is unsure."]}, "run_times": {"this_property": ["r²SCAN+rVV10 relaxation in a fixed cell, 11 runs (56 atoms, 80 k-points): from 23 s (1 step) to 1.8 min (9 steps) on 16 vCPUs (AMD EPYC), summing to 14 min.", "r²SCAN+rVV10 single point with band energies, 3 runs (56 atoms, bands at 55 k-points): from 16 s (24 k-points) to 19 s (18 k-points) on 16 vCPUs (AMD EPYC), summing to 52 s.", "Together these used 4.0 vCPU-hours."]}}